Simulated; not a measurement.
{"formula": "NbPdAl2", "space_group": "P4/mmm", "property": "electric field gradients and quadrupole couplings", "method": {"name": "r²SCAN", "program": "our DFT code", "known_error": "In our tests on 74 crystals, 83 quadrupole couplings of various elements lay typically 10% from the measured ones, and within 25% four times in five, though small ones can be far off."}, "notes": ["The gradients are for atoms at rest. Vzz is the tensor's principal value of largest size. A coupling is the size of eQVzz/h, for the isotope's tabulated quadrupole moment Q (Stone, IAEA, INDC(NDS)-0833, 2021).", "The gradient at Pd is what is left of large parts that cancel. In our repeats of gradients over 0.3 × 10²¹ V/m² that passed our other checks, our DFT code's and VASP's sizes differed by over a quarter at 3 of 36 sites of Pd and 12 of 55 of Pt."], "caution": "Some of these results are doubtful; see the notes after them.", "structure": {"cell": {"a": 2.905, "c": 7.309}, "sites": [["Nb", "1a", 0, 0, 0], ["Pd", "1b", 0, 0, 0.5], ["Al", "2h", 0.5, 0.5, 0.2758]], "relaxed_in": "r²SCAN", "starting_structure": "a calculated one from the Alexandria database"}, "values": {"sites": {"Nb": {"Vzz_1e21_V_per_m2": 5.5, "asymmetry": 0.0, "isotope": "93Nb", "quadrupole_coupling_size_MHz": 42.6, "highest_NQR_line_MHz": 7.1}, "Pd": {"Vzz_1e21_V_per_m2": 5.57, "asymmetry": 0.0, "isotope": "105Pd", "quadrupole_coupling_size_MHz": 88.8, "highest_NQR_line_MHz": 26.6}, "Al": {"Vzz_1e21_V_per_m2": -1.03, "asymmetry": 0.0, "Vzz_axis": "along c", "isotope": "27Al", "quadrupole_coupling_size_MHz": 3.65, "highest_NQR_line_MHz": 1.09}}}, "ground_state": {"method": "r²SCAN", "program": "our DFT code", "energy_above_hull_meV_per_atom": 70, "magnetic_order": "none"}, "notes_on_the_results": {"notes": ["By Löwdin's projections, Al's p orbital along the axis of Vzz holds 0.81 electrons, and the two across it 0.73 each on average. These counts move charge from anions to cations, so they compare only between sites with like neighbours, and to about 0.03 electron. In our tests an imbalance of under 0.2 electron followed the gradient poorly.", "At Nb and Pd, a coarser mesh of k-points may change the gradient by up to a quarter, or by 0.04 × 10²¹ V/m² where it is small."]}, "run_times": {"this_property": ["Our DFT code, r²SCAN single point with electric field gradients (4 atoms, 15,884 k-points): 7 s on 16 vCPUs (AMD EPYC).", "Our DFT code, r²SCAN single point with electric field gradients (4 atoms, 6,272 k-points): 13 s on 4 vCPUs (Intel Xeon).", "Our DFT code, r²SCAN single point (4 atoms, 3,468 k-points): 18 s on 4 vCPUs (Intel Xeon).", "Together these used 3.9 vCPU-minutes."]}}